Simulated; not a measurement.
{"formula": "Tl4Zn3F10", "space_group": "I4/mmm", "property": "band gap under pressure", "method": {"name": "r²SCAN, from cells of slightly less and more volume with the shape and atoms relaxed, at 0 K", "program": "dft", "known_error": "In our tests of r²SCAN on nine mostly stiff crystals without moments, the gap's dE/d ln V was on average 1.0 eV from the measured one and its dE/dP 7 meV per GPa, though a soft crystal's error per GPa can be many times that."}, "notes": ["The slopes leave out spin–orbit coupling, which can change them.", "The remaining notes are on the crystal's structure and ground state.", "Without spin–orbit coupling, the gap in r²SCAN of a halide of Tl or Pb is typically about 10% too narrow.", "With spin–orbit coupling a gap in r²SCAN is usually too narrow, so it needn't be nearer the real one than the gap without."], "caution": "Some of these results are doubtful; see the notes after them.", "values": {"gap_slope_with_pressure_meV_per_GPa": null, "gap_slope_with_log_volume_eV": null, "least_direct_gap_slope_with_log_volume_eV": null, "hydrostatic_bulk_modulus_GPa": 59.7}, "structure": {"cell": {"a": 4.113, "c": 30.446}, "sites": [["Tl", "4e", 0, 0, 0.2967], ["Tl", "4e", 0, 0, 0.4322], ["Zn", "2a", 0, 0, 0], ["Zn", "4e", 0, 0, 0.1355], ["F", "4c", 0, 0.5, 0], ["F", "4e", 0, 0, 0.0677], ["F", "4e", 0, 0, 0.2008], ["F", "8g", 0, 0.5, 0.1359]], "relaxed_in": "r²SCAN", "starting_structure": "a calculated one from the Alexandria database"}, "ground_state": {"method": "r²SCAN", "program": "dft", "energy_above_hull_meV_per_atom": 0, "band_gap_eV": 4.16, "band_gap_with_spin_orbit_eV": 3.96, "magnetic_order": "none"}, "notes_on_the_results": {"notes": ["With 2% less and more volume (steps of 0.02 in ln V), and the shape and atoms relaxed, the pressure changes by +1.33 and −1.06 GPa, which is a bulk modulus of 59.7 GPa. Each 1% of volume changes a by 0.27% and c by 0.45%.", "The r²SCAN gap changes by −22 meV when squeezed and by +30 meV when stretched. Those make no single slope. The squeezed side alone gives a dE/d ln V of 1.11 eV and the stretched side 1.51, and neither counts as a result.", "The least direct gap changes by −22 meV when squeezed and by +30 meV when stretched. Those make no single slope. The squeezed side alone gives a dE/d ln V of 1.10 eV and the stretched side 1.50, and neither counts as a result.", "In this method a strain lowers the structure's energy, so it is mechanically unstable, and these results are for it with its symmetry kept."]}, "run_times": {"this_property": ["r²SCAN relaxation in a fixed cell, 7 runs (17 atoms, 243 k-points): from 5 s (3 steps) to 10 s (4 steps) on 16 vCPUs, summing to 53 s.", "r²SCAN single point with band energies, 3 runs (17 atoms, 49 k-points, bands at 36 k-points): 7 to 8 s each on 4 vCPUs (AMD EPYC), summing to 22 s.", "Together these used 16 vCPU-minutes."]}}